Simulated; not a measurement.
{"formula": "BaMgP2O7", "space_group": "P2_1/c", "property": "electric field gradients and quadrupole couplings", "method": {"name": "r²SCAN", "program": "dft", "known_error": "In our tests on 74 crystals, 83 quadrupole couplings of various elements lay typically 10% from the measured ones, and within 25% four times in five, though small ones can be far off."}, "notes": ["The gradients are for atoms at rest. Vzz is the tensor's principal value of largest size. A coupling is the size of eQVzz/h, for the isotope's tabulated quadrupole moment Q (Stone, IAEA, INDC(NDS)-0833, 2021). A site's number counts its element's sites in the structure's order.", "The remaining notes are on the crystal's structure and ground state.", "The gap in r²SCAN is typically 20 to 30% too narrow, by our tests."], "caution": "Some of these results are doubtful; see the notes after them.", "values": {"sites": {"Ba": {"Vzz_1e21_V_per_m2": 11.3, "asymmetry": 0.65, "isotope": "137Ba", "quadrupole_coupling_size_MHz": 64.3, "highest_NQR_line_MHz": 34.3}, "Mg": {"Vzz_1e21_V_per_m2": 1.09, "asymmetry": 0.93, "Vzz_axis": "at 90° to its shortest bond (to O)", "isotope": "25Mg", "quadrupole_coupling_size_MHz": 5.25, "highest_NQR_line_MHz": 1.4}, "P1": {"Vzz_1e21_V_per_m2": 5.61, "asymmetry": 0.11}, "P2": {"Vzz_1e21_V_per_m2": 4.6, "asymmetry": 0.45}, "O1": {"Vzz_1e21_V_per_m2": 8.48, "asymmetry": 0.14, "isotope": "17O", "quadrupole_coupling_size_MHz": 5.25, "highest_NQR_line_MHz": 1.57}, "O2": {"Vzz_1e21_V_per_m2": 12.8, "asymmetry": 0.41, "isotope": "17O", "quadrupole_coupling_size_MHz": 7.93, "highest_NQR_line_MHz": 2.31}, "O3": {"Vzz_1e21_V_per_m2": 8.02, "asymmetry": 0.27, "isotope": "17O", "quadrupole_coupling_size_MHz": 4.97, "highest_NQR_line_MHz": 1.47}, "O4": {"Vzz_1e21_V_per_m2": 7.7, "asymmetry": 0.05, "isotope": "17O", "quadrupole_coupling_size_MHz": 4.77, "highest_NQR_line_MHz": 1.43}, "O5": {"Vzz_1e21_V_per_m2": 8.43, "asymmetry": 0.03, "isotope": "17O", "quadrupole_coupling_size_MHz": 5.22, "highest_NQR_line_MHz": 1.56}, "O6": {"Vzz_1e21_V_per_m2": 8.91, "asymmetry": 0.13, "isotope": "17O", "quadrupole_coupling_size_MHz": 5.52, "highest_NQR_line_MHz": 1.65}, "O7": {"Vzz_1e21_V_per_m2": 8.9, "asymmetry": 0.2, "isotope": "17O", "quadrupole_coupling_size_MHz": 5.51, "highest_NQR_line_MHz": 1.64}}}, "structure": {"cell": {"a": 5.494, "b": 8.567, "c": 13.722, "beta": 112.14}, "sites": [["Ba", "4e", 0.0569, 0.3737, 0.2967], ["Mg", "4e", 0.3339, 0.1643, 0.1243], ["P", "4e", 0.3047, 0.6848, 0.5182], ["P", "4e", 0.3978, 0.5615, 0.1683], ["O", "4e", 0.0664, 0.655, 0.4189], ["O", "4e", 0.2543, 0.6423, 0.0554], ["O", "4e", 0.2934, 0.6353, 0.2471], ["O", "4e", 0.3094, 0.0978, 0.2917], ["O", "4e", 0.3266, 0.5774, 0.6095], ["O", "4e", 0.3244, 0.1084, 0.6531], ["O", "4e", 0.4385, 0.1888, 0.9997]], "relaxed_in": "r²SCAN", "starting_structure": "a measured one from the Crystallography Open Database"}, "ground_state": {"method": "r²SCAN", "program": "dft", "energy_above_hull_meV_per_atom": 0, "magnetic_order": "none"}, "notes_on_the_results": {"notes": ["Where the asymmetry is near 1, Vzz's sign and axis say little."]}, "run_times": {"this_property": ["r²SCAN single point with electric field gradients (44 atoms, 60 k-points): 12 s on 16 vCPUs (AMD EPYC)."]}}